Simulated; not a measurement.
{"formula": "CrPd2Ag", "space_group": "P4/mmm", "property": "optical response and colour of a metal", "method": {"name": "r²SCAN", "program": "dft", "known_error": "In our tests on 21 metals, its reflectance near 633 nm missed the measured one by 4 percentage points in the median, but by 19 to 28 in copper, TiN and AuAl₂, and in an earlier test by 38 in VN."}, "notes": ["The spectrum is that of independent particles, without local fields or spin–orbit coupling. The free electrons' damping isn't calculated, but taken as 0.1 eV. The transitions between bands are smeared by 0.1 eV, and their lifetimes, which would smooth peaks and dips, are left out.", "A reflectance is a flat surface's at normal incidence, and the colour is that of its mirror reflection in daylight. They and ε are means over polarisations. The film is free-standing and has that mean ε, and the sunlight is AM1.5G. The sphere is far smaller than the wavelength, and a value for a range is a mean over photon energy.", "r²SCAN puts the filled d bands of Ag too high, so any transitions from them begin too low, in a true metal by some tenths of an eV. These are the figures of the magnetic order that is given, and can change much with that order. The plasma energy and colour can be far off if the moments are false.", "The lowest plasmon is taken as the first energy at which ε₁ rises through zero with an ε₂ under 2, or under 5 if that zero is sharp.", "The remaining notes are on the crystal's structure and ground state.", "r²SCAN puts the magnetic metals Cr, Fe and Co too low in energy beside many of their compounds, so one that has been made can seem unstable, most of all where that element is among its competing phases.", "r²SCAN can give a metal moments that are too large, or that the real one lacks, and can choose the wrong order."], "structure": {"cell": {"a": 4.039, "c": 3.78}, "sites": [["Cr", "1a", 0, 0, 0], ["Pd", "2e", 0, 0.5, 0.5], ["Ag", "1c", 0.5, 0.5, 0]], "relaxed_in": "r²SCAN", "starting_structure": "a calculated one from the Alexandria database"}, "values": {"unscreened_plasma_energy_of_free_electrons_eV": 4.78, "least_unscreened_plasma_energy_over_polarisations_eV": 4.47, "polarisation_of_plasmon_and_onset": "none, as they are those of the mean ε", "lowest_plasmon_eV": null, "interband_onset_eV": null, "reflectance_percent": {"450 nm": 51, "550 nm": 53, "633 nm": 61, "650 nm": 62}, "permittivity_at_633_nm": {"ε1": -7.3, "ε2": 15}, "interband_ε2": {"0.5 eV": 85, "0.75 eV": 43, "1 eV": 24, "1.25 eV": 23, "1.5 eV": 20, "2 eV": 14, "3 eV": 10, "5 eV": 6.5}, "plasmonic_quality_−ε1/ε2_at_633_nm": 0.5, "colour_CIELAB": {"L*": 79, "a*": 5, "b*": 4, "C*": 7}, "sunlight_absorbed_by_an_opaque_piece_percent": 36, "daylight_through_a_10_nm_film_percent": 33, "width_of_hyperbolic_range_eV": 0.0, "absorption_of_a_small_sphere_in_water_um2_per_um3": {"400 to 700 nm": 21, "700 to 1350 nm": 5.4}, "mean_interband_ε2_from_800_to_2500_nm": 33}, "ground_state": {"method": "r²SCAN", "program": "dft", "energy_above_hull_meV_per_atom": 41, "magnetic_order": "antiferromagnetic"}, "notes_on_the_results": {"notes": ["The free electrons' plasma energy is 4.78 eV (4.9 across c and 4.5 along c). The mean ε₁ first rises through zero at 8.17 eV, but with an ε₂ of 2.1 that is too damped to count as a plasmon. With such a loss a zero counts only if its width is under a fifth of its energy, and this one's width is 6.63 eV. The mean ε has no plasmon up to 24 eV.", "The mean ε₂ of the transitions between bands is already over 1 at 0.3 eV, the lowest energy that is looked at, so no onset is given.", "At 633 nm, depending on the polarisation, it reflects 62% across c and 58% along c, a contrast of 5 points by the unrounded values.", "The absorption of a small sphere of it in water has no strong, clear peak between 0.5 and 5 eV, but rises to 79 μm² per μm³ by 5 eV. The sphere's plasmon needs ε₁ near −3.5 and a small ε₂.", "From 3.20 eV to 3.58 eV, ε₁ is negative for one polarisation and positive for another, and that is the widest of several such stretches. But to count as hyperbolic it has to be larger in size than ε₂ in both, and no such range is 0.05 eV wide. Within that stretch it comes nearest at 3.32 eV, where ε is −1.8 + 9.3i across c and 0.41 + 12i along c."]}, "run_times": {"this_property": ["r²SCAN single point with independent-particle optics (8 atoms, 9×9×9 k-mesh, 138 bands, k·p interpolation between the k-points, spin-polarised): 6.9 min on 4 vCPUs (Intel Xeon)."]}}